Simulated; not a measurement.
{"formula": "Sr7PoBr12", "space_group": "R-3", "property": "orbital make-up of the electronic states", "method": {"name": "r²SCAN+rVV10, with Löwdin's projections of the states", "program": "our DFT code", "known_error": "In our tests on 61 crystals, our DFT code and VASP agreed within 0.05 eV on a centre and 1 point on a share nine times in ten, but another choice of orbitals often changes a share by 10 to 60% of itself, and typically moves a centre by 0.1 eV, or by 0.3 for an early metal's d and 0.7 for a metal's p."}, "notes": ["Our DFT code projects the states on free atoms' orbitals, made orthogonal by Löwdin's method, and our own script averages over energy, so counts and shares are approximate.", "A shell's centre is the mean energy of the middle 80% of its filled states, over all its element's atoms, and its marks are the means around their 10% and 90% points. Its count includes its share of the bonds, so a formally empty shell has one too.", "Energies are from the valence-band top, and states are counted down to −17 eV. A shell may have gaps between its marks, so its centre is a mean and needn't be a level. Weight in a distant band can pull a mark far out, and the centre too.", "The shares of the highest filled and the lowest empty state are means over any states that are degenerate with them. Those within 0.3 eV can differ, since a flatter band nearby can outweigh that state.", "The rest of the states lies in shells that aren't named, such as most elements' outer s, or in no orbital, as between the atoms. At the lowest empty state it is so large that the named shells are a poor description. Most metals' empty p shells aren't projected on, so their neighbours' counts and shares take in part of that weight.", "The empty d shell of Sr is projected on for the shares, and not for the counts.", "The d shell of Sr is wide enough to take in part of the neighbours' states, so its weight in the filled states can be too high.", "These states are calculated without spin–orbit coupling, which would split Br 4p and Po 6p.", "The remaining notes are on the crystal's structure and ground state.", "Nearly all the compounds of Po from which the hull is built are copies of like elements' compounds, so a missing competing phase is likelier than usual.", "Without spin–orbit coupling, the gap in r²SCAN+rVV10 of a compound of Pb, Bi or Po can be far wider than the real one, as it is in PbTe and Bi₂Te₃.", "With spin–orbit coupling a gap in r²SCAN+rVV10 is usually too narrow, so it needn't be nearer the real one than the gap without."], "values": {"filled_shells": {"Po 6p": {"electrons_per_atom": 5.5, "centre_eV": -0.22, "lower_mark_eV": -1.6, "upper_mark_eV": 0.0}, "Br 4p": {"electrons_per_atom": 5.8, "centre_eV": -2.01, "lower_mark_eV": -2.7, "upper_mark_eV": -1.4}}, "shares_within_0.3_eV_of_the_valence_band_top_percent": {"Po 6p": 69, "Br 4p": 14, "Sr 4d": 13, "the rest": 4}, "shares_within_0.3_eV_of_the_conduction_band_bottom_percent": {"Sr 4d": 64, "Br 4p": 4, "the rest": 32}, "shares_of_the_highest_filled_state_percent": {"Po 6p": 71, "Br 4p": 18, "Sr 4d": 8, "the rest": 3}, "shares_of_the_lowest_empty_state_percent": {"Sr 4d": 3, "Br 4p": 1, "the rest": 96}}, "structure": {"cell": {"a": 16.01, "c": 10.962}, "sites": [["Sr", "3a", 0, 0, 0], ["Sr", "18f", 0.0374, 0.1851, 0.3226], ["Po", "3b", 0, 0, 0.5], ["Br", "18f", 0.0338, 0.5798, 0.1576], ["Br", "18f", 0.0356, 0.1652, 0.8311]], "relaxed_in": "r²SCAN+rVV10", "starting_structure": "a guess, made by putting other elements into a known structure and scaling its cell"}, "ground_state": {"method": "r²SCAN+rVV10", "program": "our DFT code", "energy_above_hull_meV_per_atom": 84, "magnetic_order": "none"}, "run_times": {"this_property": ["Our DFT code, r²SCAN+rVV10 single point with density of states, 2 runs (20 atoms, 3×3×3 k-mesh, 7×7×7 k-mesh for the density of states): 56 to 67 s each on 16 vCPUs (Intel Xeon).", "Of these, the runs added for the analysis of the shells (methods run: r²SCAN+rVV10) used 15 vCPU-minutes.", "Of these, the runs added for the analysis of the band edges (methods run: r²SCAN+rVV10) used 18 vCPU-minutes.", "A calculation may also rest on runs that weren't added for it."]}}